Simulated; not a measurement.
{"formula": "Mg4Ir2AlSi", "space_group": "P-6m2", "property": "optical response and colour of a metal", "method": {"name": "r²SCAN", "program": "dft", "known_error": "In our tests on 21 metals, its reflectance near 633 nm missed the measured one by 4 percentage points in the median, but by 19 to 28 in copper, TiN and AuAl₂, and in an earlier test by 38 in VN."}, "notes": ["The spectrum is that of independent particles, without local fields or spin–orbit coupling. The free electrons' damping isn't calculated, but taken as 0.1 eV. The transitions between bands are smeared by 0.1 eV, and their lifetimes, which would smooth peaks and dips, are left out.", "A reflectance is a flat surface's at normal incidence, and the colour is that of its mirror reflection in daylight. They and ε are means over polarisations. The film is free-standing and has that mean ε, and the sunlight is AM1.5G. The sphere is far smaller than the wavelength, and a value for a range is a mean over photon energy. The dip is the lowest clear local minimum from 390 to 750 nm, and its place is only rough.", "The lowest plasmon is taken as the first energy at which ε₁ rises through zero with an ε₂ under 2, or under 5 if that zero is sharp. The strongest peak of energy loss can lie far higher. Over 8 eV ε₁ often grazes zero, so the plasmon can be many eV wide, and another zero could have counted. Its energy hasn't been tested against measurement."], "structure": {"cell": {"a": 4.216, "c": 8.861}, "sites": [["Mg", "2g", 0, 0, 0.3323], ["Mg", "2h", "1/3", "2/3", 0.1689], ["Ir", "1a", 0, 0, 0], ["Ir", "1d", "1/3", "2/3", 0.5], ["Al", "1e", "2/3", "1/3", 0], ["Si", "1f", "2/3", "1/3", 0.5]], "relaxed_in": "r²SCAN", "starting_structure": "a calculated one from the Open Quantum Materials Database"}, "values": {"unscreened_plasma_energy_of_free_electrons_eV": 5.18, "least_unscreened_plasma_energy_over_polarisations_eV": 1.82, "polarisation_of_plasmon_and_onset": "across c", "lowest_plasmon_eV": 16.21, "interband_onset_eV": null, "reflectance_percent": {"450 nm": 49, "550 nm": 45, "633 nm": 45, "650 nm": 47}, "permittivity_at_633_nm": {"ε1": 3.5, "ε2": 11}, "dip_in_reflectance": {"wavelength_nm": 570, "reflectance_percent": 44}, "interband_ε2": {"0.5 eV": 6.4, "0.75 eV": 15, "1 eV": 8.8, "1.25 eV": 11, "1.5 eV": 13, "2 eV": 11, "3 eV": 11, "5 eV": 8.0}, "colour_CIELAB": {"L*": 74, "a*": 0, "b*": -5, "C*": 5}, "sunlight_absorbed_by_an_opaque_piece_percent": 48, "daylight_through_a_10_nm_film_percent": 32, "width_of_hyperbolic_range_eV": 0.06, "absorption_of_a_small_sphere_in_water_um2_per_um3": {"400 to 700 nm": 14, "700 to 1350 nm": 5.8}, "mean_interband_ε2_from_800_to_2500_nm": 11}, "ground_state": {"method": "r²SCAN", "program": "dft", "energy_above_hull_meV_per_atom": 13, "magnetic_order": "none"}, "notes_on_the_results": {"notes": ["The free electrons' plasma energy is 5.18 eV (6.2 across c and 1.8 along c). The plasmon is given for light polarised across c, where the crystal conducts best. That polarisation's ε₁ first rises through zero at 2.11 eV, but with an ε₂ of 15 that is too damped to count as a plasmon. The lowest zero that is sharp, or has little loss, is the plasmon at 16.21 eV.", "Up to 8 eV, the mean ε₂ of the transitions between bands has local peaks of 15 at 0.8 eV, 15 at 1.6 eV, 17 at 2.4 eV and 9.9 at 4.6 eV. For light polarised across c, the ε₂ of the transitions between bands is already over 1 at 0.3 eV, the lowest energy that is looked at, so no onset is given. A clear window, in which it stays under 1 just above the plasmon, is looked for only where the plasmon lies under 5 eV.", "At 633 nm, by axis, ε is −1.6 + 14i across c and 14 + 6.0i along c. Depending on the polarisation, it reflects 50% across c and 36% along c, a contrast of 15 points by the unrounded values.", "Between 0.5 and 5 eV, a small sphere of it in water absorbs with its most prominent peak at 3.64 eV, where its cross-section for each volume is 57 μm² per μm³ and ε is −2.4 + 5.0i for the polarisation that absorbs most. The sphere's plasmon needs ε₁ near −3.5 and a small ε₂.", "From 0.59 eV to 0.65 eV the crystal is hyperbolic: ε₁ is negative for one polarisation and positive for another, and in both larger in size than ε₂. The loss matters least at 0.60 eV, where ε is −83 + 26i across c and 8.4 + 7.9i along c. Its lower end is set by the positive ε₁, and just beyond it ε is 7.4 + 7.4i along c. Its upper end is set by the positive ε₁, and just beyond it ε is 9.7 + 10i along c."]}, "run_times": {"this_property": ["r²SCAN single point with independent-particle optics (8 atoms, 500 k-points, 93 bands, k·p interpolation between the k-points): 63 s on 4 vCPUs (AMD EPYC)."]}}